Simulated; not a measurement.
{"capacitor": "A film of tetragonal (P4mm) BaTiO₃ (001), 17 cation planes thick, ending in BaO, at the polar bulk's lattice, between RuO₂-ended SrRuO₃(001) electrodes, with Ca in place of all the outermost cations at the top face", "model": "It's a periodic stack at 0 K, which starts as one domain with abrupt, coherent interfaces, though the search may move their outermost anions. One slab of the electrode joins the film's top to the next image's bottom, which shorts the capacitor. The cell's area is 15.7 Å², each plane has 1 of the film's cations, and the electrodes are strained onto it. All but three planes at each face of the film move sideways as one, so in its middle the octahedra can't tilt, nor the film polarise in its plane. Each electrode is centred on the fourfold axis of a simple perovskite's cell, and the stack is held to whatever symmetry it has.", "method": "Plane-wave PAW DFT in VASP 6.6.1 at 520 eV, with 6 irreducible k-points, Gaussian smearing of 0.15 eV and no spin. For each face the learned potential PET-MAD proposed structures, from the registries that keep a simple perovskite's fourfold axis, at one orientation of the electrode. The whole stack's atoms and its third cell vector were then relaxed in r²SCAN+rVV10, with PET-MAD proposing the steps. Every other method is a single point on that structure. A barrier is the distance from the Fermi level to the film's band edge, extrapolated to its outermost cations along the straight line of the electrostatic potential at its middle's atoms, whose slope is the field. In a polar (001) fluorite that line is fitted with a tail from each face, which falls to 31% a plane, so its field is the one that the middle would have without the faces' distortions. r²SCAN+rVV10's edges are those of a crystal that repeats the film's middle, on a Γ-centred mesh and without spin–orbit coupling. Each other method's edges are those, moved by its difference from r²SCAN+rVV10 in the bulk. r²SCAN+rVV10, PBEsol, LDA and RPBE, whose gaps are too small, are each self-consistent in the whole stack, as is TASK, whose gap is wider. The values with HSE06's edges keep r²SCAN+rVV10's potential and Fermi level in the stack. The polarisation is the Berry phase of the crystal that repeats the middle, and the displacement field adds the electrons' response to the film's field, by PBEsol's optical permittivity. A layer's offset is null where it lacks a fifth or more of the bulk's anions. A contact is a pair within 1.2 times the sum of its covalent radii, and isn't a bond where anions lie between two metals.", "known_errors": "These ideal interfaces miss our marks against measured ones, which are rough, oxidised and full of defects. Our 52 barriers with HSE06's edges are a mean of 0.6 eV (28%) off, counting three that we couldn't calculate as wholly wrong, and their changes between electrodes 0.47 eV (94%), with 71% of signs right. In GaN the Fermi level always came out too near the valence band, by up to 1.2 eV. In our own tests, HSE06 in the whole stack differed from its edges alone by a mean of 0.15 eV, and by up to 0.7 (25%). An electrode twice as thick moved two stacks' barriers by up to 0.07 eV (3%), and Quantum ESPRESSO matched VASP's PBEsol barriers to a mean of 0.01 eV (under 1%). The barriers' changes on switching also miss our mark. Eight are a mean of 0.7 eV (130%) from measured ones, which is worse than guessing no change. SrRuO₃'s screening length on BaTiO₃ is 2.1 and 3.4 times two measured ones. An electrode twice as thick moved two stacks' changes by 0.05 eV (14 and 10%). The four built-in voltages that we checked against measurements were a mean of 1.3 V (about 190%) off, and two had the wrong sign. These energies have no measured values to be checked against. Faces of nearly the same energy can have very different barriers, and the search can miss a lower one. Between HfO₂, Hf₀.₅Zr₀.₅O₂ and ZrO₂ on one electrode, beyond the usual shift between those films, 30% of the barriers differed by over 0.25 eV (14% of their mean), and the worst by 2.5 eV, which can reverse the change on switching. So such a difference may come from the face that was found, and not from the film or electrode.", "numerical_checks": {"polarised_upwards": "The relaxation took 7 DFT points, and left a largest force of 0.022 eV/Å. A single point with spin ended with moments of up to 1.46 µB, on Ru, and an energy 1.179 eV a cell lower. A finer k-mesh moves PBEsol's barriers by up to 0.002 eV (0.1% of its gap), and the voltage across the film from -0.655 to -0.659 V (by 1%). Spin moves r²SCAN+rVV10's barriers by up to 0.172 eV (7.7% of its gap), and the voltage across the film from -0.750 to -0.775 V (by 3%).", "polarised_downwards": "The relaxation took 6 DFT points, and left a largest force of 0.016 eV/Å. A single point with spin ended with moments of up to 1.50 µB, on Ru, and an energy 1.181 eV a cell lower. A finer k-mesh moves PBEsol's barriers by up to 0.005 eV (0.3% of its gap), and the voltage across the film from 0.715 to 0.711 V (by 1%). Spin moves r²SCAN+rVV10's barriers by up to 0.145 eV (6.5% of its gap), and the voltage across the film from 0.764 to 0.706 V (by 8%)."}, "doubts": ["In the capacitor that it's compared with, spin moves r²SCAN+rVV10's barriers by up to 0.126 eV (5.6% of its gap), and the voltage across the film from -0.761 to -0.707 V (by 7%).", "Some of these results are doubtful; see the notes after them."], "the_film's_bulk": {"lattice": "stress-free", "atoms_in_its_cell": 5, "that_cell's_r²SCAN+rVV10_edges_A": [3.965, 3.965, 4.061], "angles_deg": [90.0, 90.0, 90.0], "gaps_eV": {"r²SCAN+rVV10": 2.23, "PBEsol": 1.83, "LDA": 1.78, "RPBE": 1.91, "TASK": 2.62, "HSE06": 3.33}, "the_polar_phase's_r²SCAN+rVV10_polarisation_across_the_film_uC_per_cm2": 34.4, "its_PBEsol_optical_permittivity": 5.65}, "the_electrodes": {"crystal": "cubic perovskite SrRuO₃", "face": "RuO₂-ended SrRuO₃(001)", "r²SCAN+rVV10_bulk_a_b_c_A": [3.919, 3.919, 3.919], "principal_strains_to_fit_the_film_percent": [1.2, 1.2], "atomic_planes": 7, "atoms_in_its_first_plane": {"Ru": 1, "O": 2}}, "on_switching": {"about": "Each electrode keeps one registry in both polarities, but its bonding can change. The effective screening length is ε₀ times the barrier's change over the displacement field's, and is negative where that bonding outweighs the imperfect screening.", "the_bottom_electrode": {"electron_barrier_with_the_polarisation_pointing_away_less_towards_it_eV": {"r²SCAN+rVV10": 0.81, "PBEsol": 0.73, "LDA": 0.73, "RPBE": 0.75, "TASK": 0.9, "the_methods_agree_in_sign": "yes", "PBEsol_on_a_finer_k-mesh": 0.73, "r²SCAN+rVV10_with_spin": 0.75}, "r²SCAN+rVV10_effective_screening_length_A": 0.165}, "the_top_electrode": {"electron_barrier_with_the_polarisation_pointing_away_less_towards_it_eV": {"r²SCAN+rVV10": 0.71, "PBEsol": 0.64, "LDA": 0.64, "RPBE": 0.66, "TASK": 0.81, "the_methods_agree_in_sign": "yes", "PBEsol_on_a_finer_k-mesh": 0.64, "r²SCAN+rVV10_with_spin": 0.73}, "r²SCAN+rVV10_effective_screening_length_A": 0.144}, "built-in_voltage_as_the_top's_electron_barrier_less_the_bottom's_interpolated_to_no_displacement_field_V": {"r²SCAN+rVV10": 0.03, "PBEsol": 0.05, "LDA": 0.05, "RPBE": 0.04, "TASK": 0.05, "the_methods_agree_in_sign": "too close to tell"}, "mean_of_the_two_electron_barriers_upwards_less_downwards_eV": {"r²SCAN+rVV10": 0.05, "PBEsol": 0.05, "LDA": 0.05, "RPBE": 0.05, "TASK": 0.05, "the_methods_agree_in_sign": "too close to tell"}, "energy_polarised_upwards_less_downwards_J_per_m2": {"r²SCAN+rVV10": -0.01, "PBEsol": -0.02, "LDA": 0.0, "RPBE": -0.06, "the_methods_agree_in_sign": "too close to tell", "PBEsol_on_a_finer_k-mesh": -0.02, "r²SCAN+rVV10_with_spin": -0.01}, "r²SCAN+rVV10_voltage_on_the_top_electrode_that_would_make_both_equally_stable_to_first_order_V": 0.02}, "what_the_change_does": {"about": "These are against the same capacitor with no change. The changed face was searched afresh, so they include any change in its reconstruction or registry, which can outweigh a small change's own effect.", "without_the_change": "It stays polar, with 62% of the bulk's polarisation across its middle.", "polarised_upwards": {"outcome": "It stays polar, with 68% of the bulk's polarisation across its middle.", "shift_of_the_top's_electron_barrier_eV": {"r²SCAN+rVV10": 0.04, "PBEsol": 0.06, "LDA": 0.06, "RPBE": 0.05, "TASK": 0.05, "the_methods_agree_in_sign": "too close to tell"}}, "polarised_downwards": {"outcome": "It stays polar, with 64% of the bulk's polarisation across its middle.", "shift_of_the_top's_electron_barrier_eV": {"r²SCAN+rVV10": -0.01, "PBEsol": 0.01, "LDA": 0.02, "RPBE": 0.01, "TASK": 0.01, "the_methods_agree_in_sign": "too close to tell"}}}, "polarised_upwards": {"outcome": "It stays polar, with 68% of the bulk's polarisation across its middle.", "between_the_outermost_cation_planes_A": 32.11, "barriers_at_the_bottom_and_top_eV": {"HSE06's edges on r²SCAN+rVV10's line-up": {"for_electrons": [1.5, 0.75], "for_holes": [1.82, 2.57]}, "r²SCAN+rVV10": {"for_electrons": [1.11, 0.36], "for_holes": [1.1, 1.85]}, "PBEsol": {"for_electrons": [0.81, 0.15], "for_holes": [1.0, 1.65]}, "LDA": {"for_electrons": [0.77, 0.11], "for_holes": [0.99, 1.64]}, "RPBE": {"for_electrons": [0.89, 0.2], "for_holes": [1.0, 1.68]}, "TASK": {"for_electrons": [1.32, 0.49], "for_holes": [1.28, 2.11]}, "PBEsol_on_a_finer_k-mesh": {"for_electrons": [0.81, 0.15], "for_holes": [0.99, 1.65]}, "r²SCAN+rVV10_with_spin": {"for_electrons": [0.96, 0.18], "for_holes": [1.25, 2.02]}}, "upward_field_in_the_film_MV_per_cm": {"r²SCAN+rVV10": -2.3, "PBEsol": -2.0, "LDA": -2.0, "RPBE": -2.1, "TASK": -2.6}, "r²SCAN+rVV10_in_the_middle": {"upward_polarisation_of_its_structure_at_no_field_uC_per_cm2": 23.5, "upward_displacement_field_uC_per_cm2": 22.3, "strain_across_the_film_percent": -0.8}, "r²SCAN+rVV10_cation_planes_from_the_bottom": {"height_A": [0.0, 2.05, 4.02, 6.08, 8.04, 10.11, 12.06, 14.13, 16.09, 18.16, 20.12, 22.19, 24.15, 26.22, 28.19, 30.22, 32.11], "cations'_offset_above_their_layer's_anions_A": [0.04, 0.09, 0.08, 0.09, 0.07, 0.09, 0.07, 0.09, 0.07, 0.09, 0.07, 0.09, 0.08, 0.09, 0.09, 0.04, 0.08], "that_offset_in_the_bulk_A": [0.13, 0.14, 0.13, 0.14, 0.13, 0.14, 0.13, 0.14, 0.13, 0.14, 0.13, 0.14, 0.13, 0.14, 0.13, 0.14, 0.13], "states_at_the_Fermi_level_per_eV_and_cation": [0.025, 0.024, 0.00094, 0.00097, 1.8e-05, 4.8e-05, 7.8e-07, 1.1e-06, 1.5e-07, 1.8e-05, 1.9e-06, 0.00031, 3.1e-05, 0.0045, 0.0014, 0.063, 0.049], "cations'_mean_Bader_charge_e": [1.57, 2.29, 1.56, 2.3, 1.56, 2.3, 1.56, 2.3, 1.56, 2.3, 1.56, 2.3, 1.56, 2.3, 1.56, 2.29, 1.64]}, "r²SCAN+rVV10_interfaces": {"bottom": {"outermost_cations_to_the_electrode's_first_plane_A": 2.07, "that_plane's_buckling_A": 0.09, "outermost_non-metals'_heights_beyond_those_cations_A": {"O": [0.04]}, "contacts_from_the_film_to_the_electrode": [{"pair": "O–Ru", "per_nm2": 6.4, "shortest_and_mean_A": [1.97, 1.97]}, {"pair": "Ba–O", "per_nm2": 25.4, "shortest_and_mean_A": [2.89, 2.89]}, {"pair": "Ba–Ru", "per_nm2": 25.4, "shortest_and_mean_A": [3.45, 3.45]}, {"pair": "Ba–Sr", "per_nm2": 6.4, "shortest_and_mean_A": [3.96, 3.96]}], "Bader_charge_of_the_electrode's_nearer_half_e_per_nm2": -1.11, "outermost_non-metals'_mean_Bader_charges_e": {"O": -1.17}, "search": "Of 2 structures relaxed on PET-MAD, no other was distinct and low enough to try in DFT."}, "top": {"outermost_cations_to_the_electrode's_first_plane_A": 1.8, "that_plane's_buckling_A": 0.1, "outermost_non-metals'_heights_beyond_those_cations_A": {"O": [-0.08]}, "contacts_from_the_film_to_the_electrode": [{"pair": "O–Ru", "per_nm2": 6.4, "shortest_and_mean_A": [1.95, 1.95]}, {"pair": "Ca–O", "per_nm2": 25.4, "shortest_and_mean_A": [2.66, 2.66]}, {"pair": "Ca–Ru", "per_nm2": 25.4, "shortest_and_mean_A": [3.37, 3.37]}, {"pair": "Ca–Sr", "per_nm2": 6.4, "shortest_and_mean_A": [3.83, 3.83]}], "Bader_charge_of_the_electrode's_nearer_half_e_per_nm2": -2.2, "outermost_non-metals'_mean_Bader_charges_e": {"O": -1.15}, "search": "Of 2 structures relaxed on PET-MAD, no other was distinct and low enough to try in DFT."}}, "r²SCAN+rVV10_structure": {"formula": "Ba8O36Ti8Ca1Ru4Sr3", "cell_A": [[3.965, 0.0, 0.0], [0.0, 3.965, 0.0], [0.0, 0.0, 47.609]], "atoms_x_y_z_A": "O 0.00 1.98 -5.93; O 1.98 0.00 -5.93; Ru 1.98 1.98 -5.91; O 1.98 1.98 -4.00; Sr 0.00 0.00 -3.96; O 0.00 1.98 -2.10; O 1.98 0.00 -2.10; Ru 1.98 1.98 -2.01; O 1.98 1.98 -0.04; Ba 0.00 0.00 0.00; O 1.98 0.00 1.96; O 0.00 1.98 1.96; Ti 1.98 1.98 2.05; O 1.98 1.98 3.94; Ba 0.00 0.00 4.02; O 1.98 0.00 5.99; O 0.00 1.98 5.99; Ti 1.98 1.98 6.08; O 1.98 1.98 7.96; Ba 0.00 0.00 8.04; O 1.98 0.00 10.02; O 0.00 1.98 10.02; Ti 1.98 1.98 10.11; O 1.98 1.98 11.99; Ba 0.00 0.00 12.06; O 1.98 0.00 14.04; O 0.00 1.98 14.04; Ti 1.98 1.98 14.13; O 1.98 1.98 16.02; Ba 0.00 0.00 16.09; O 1.98 0.00 18.07; O 0.00 1.98 18.07; Ti 1.98 1.98 18.16; O 1.98 1.98 20.05; Ba 0.00 0.00 20.12; O 1.98 0.00 22.10; O 0.00 1.98 22.10; Ti 1.98 1.98 22.19; O 1.98 1.98 24.07; Ba 0.00 0.00 24.15; O 1.98 0.00 26.12; O 0.00 1.98 26.12; Ti 1.98 1.98 26.22; O 1.98 1.98 28.10; Ba 0.00 0.00 28.19; O 1.98 0.00 30.18; O 0.00 1.98 30.18; Ti 1.98 1.98 30.22; O 1.98 1.98 32.03; Ca 0.00 0.00 32.11; O 0.00 1.98 33.88; O 1.98 0.00 33.88; Ru 1.98 1.98 33.98; O 1.98 1.98 35.93; Sr 0.00 0.00 35.94; O 0.00 1.98 37.84; O 1.98 0.00 37.84; Ru 1.98 1.98 37.86; O 1.98 1.98 39.77; Sr 0.00 0.00 39.79"}}, "polarised_downwards": {"outcome": "It stays polar, with 64% of the bulk's polarisation across its middle.", "between_the_outermost_cation_planes_A": 31.95, "barriers_at_the_bottom_and_top_eV": {"HSE06's edges on r²SCAN+rVV10's line-up": {"for_electrons": [0.69, 1.45], "for_holes": [2.62, 1.86]}, "r²SCAN+rVV10": {"for_electrons": [0.3, 1.06], "for_holes": [1.91, 1.14]}, "PBEsol": {"for_electrons": [0.08, 0.79], "for_holes": [1.73, 1.01]}, "LDA": {"for_electrons": [0.04, 0.75], "for_holes": [1.72, 1.0]}, "RPBE": {"for_electrons": [0.14, 0.86], "for_holes": [1.75, 1.03]}, "TASK": {"for_electrons": [0.42, 1.3], "for_holes": [2.18, 1.3]}, "PBEsol_on_a_finer_k-mesh": {"for_electrons": [0.08, 0.79], "for_holes": [1.72, 1.01]}, "r²SCAN+rVV10_with_spin": {"for_electrons": [0.21, 0.92], "for_holes": [1.99, 1.29]}}, "upward_field_in_the_film_MV_per_cm": {"r²SCAN+rVV10": 2.4, "PBEsol": 2.2, "LDA": 2.2, "RPBE": 2.3, "TASK": 2.7}, "r²SCAN+rVV10_in_the_middle": {"upward_polarisation_of_its_structure_at_no_field_uC_per_cm2": -22.2, "upward_displacement_field_uC_per_cm2": -21.0, "strain_across_the_film_percent": -0.9}, "r²SCAN+rVV10_cation_planes_from_the_bottom": {"height_A": [0.0, 1.99, 4.04, 6.0, 8.06, 10.02, 12.09, 14.04, 16.11, 18.07, 20.13, 22.09, 24.15, 26.12, 28.16, 30.16, 31.95], "cations'_offset_above_their_layer's_anions_A": [-0.1, -0.08, -0.07, -0.09, -0.07, -0.09, -0.07, -0.09, -0.07, -0.09, -0.07, -0.09, -0.07, -0.08, -0.08, -0.11, -0.13], "that_offset_in_the_bulk_A": [-0.13, -0.14, -0.13, -0.14, -0.13, -0.14, -0.13, -0.14, -0.13, -0.14, -0.13, -0.14, -0.13, -0.14, -0.13, -0.14, -0.13], "states_at_the_Fermi_level_per_eV_and_cation": [0.025, 0.048, 0.00086, 0.0031, 2e-05, 0.00022, 1.3e-06, 1.2e-05, 1.8e-07, 3.9e-06, 1.9e-06, 0.00012, 3.9e-05, 0.0021, 0.0016, 0.05, 0.03], "cations'_mean_Bader_charge_e": [1.56, 2.29, 1.56, 2.3, 1.56, 2.3, 1.56, 2.3, 1.56, 2.3, 1.56, 2.3, 1.56, 2.3, 1.56, 2.31, 1.64]}, "r²SCAN+rVV10_interfaces": {"bottom": {"outermost_cations_to_the_electrode's_first_plane_A": 1.97, "that_plane's_buckling_A": 0.03, "outermost_non-metals'_heights_beyond_those_cations_A": {"O": [-0.1]}, "contacts_from_the_film_to_the_electrode": [{"pair": "O–Ru", "per_nm2": 6.4, "shortest_and_mean_A": [2.06, 2.06]}, {"pair": "Ba–O", "per_nm2": 25.4, "shortest_and_mean_A": [2.81, 2.81]}, {"pair": "Ba–Ru", "per_nm2": 25.4, "shortest_and_mean_A": [3.42, 3.42]}, {"pair": "Ba–Sr", "per_nm2": 6.4, "shortest_and_mean_A": [3.93, 3.93]}], "Bader_charge_of_the_electrode's_nearer_half_e_per_nm2": -1.83, "outermost_non-metals'_mean_Bader_charges_e": {"O": -1.19}, "search": "Of 2 structures relaxed on PET-MAD, no other was distinct and low enough to try in DFT."}, "top": {"outermost_cations_to_the_electrode's_first_plane_A": 2.03, "that_plane's_buckling_A": 0.0, "outermost_non-metals'_heights_beyond_those_cations_A": {"O": [0.13]}, "contacts_from_the_film_to_the_electrode": [{"pair": "O–Ru", "per_nm2": 6.4, "shortest_and_mean_A": [1.9, 1.9]}, {"pair": "Ca–O", "per_nm2": 25.4, "shortest_and_mean_A": [2.83, 2.83]}, {"pair": "Ca–Ru", "per_nm2": 25.4, "shortest_and_mean_A": [3.46, 3.46]}, {"pair": "Ca–Sr", "per_nm2": 6.4, "shortest_and_mean_A": [3.94, 3.94]}], "Bader_charge_of_the_electrode's_nearer_half_e_per_nm2": -1.23, "outermost_non-metals'_mean_Bader_charges_e": {"O": -1.14}, "search": "Of 2 structures relaxed on PET-MAD, no other was distinct and low enough to try in DFT."}}, "r²SCAN+rVV10_structure": {"formula": "Ca1O36Ti8Ba8Ru4Sr3", "cell_A": [[3.965, 0.0, 0.0], [0.0, 3.965, 0.0], [0.0, 0.0, 47.558]], "atoms_x_y_z_A": "Sr 0.00 0.00 -7.79; O 1.98 1.98 -7.78; Ru 1.98 1.98 -5.86; O 0.00 1.98 -5.86; O 1.98 0.00 -5.86; Sr 0.00 0.00 -3.93; O 1.98 1.98 -3.92; O 0.00 1.98 -1.99; O 1.98 0.00 -1.99; Ru 1.98 1.98 -1.95; Ba 0.00 0.00 0.00; O 1.98 1.98 0.10; Ti 1.98 1.98 1.99; O 1.98 0.00 2.07; O 0.00 1.98 2.07; Ba 0.00 0.00 4.04; O 1.98 1.98 4.11; Ti 1.98 1.98 6.00; O 1.98 0.00 6.09; O 0.00 1.98 6.09; Ba 0.00 0.00 8.06; O 1.98 1.98 8.13; Ti 1.98 1.98 10.02; O 1.98 0.00 10.11; O 0.00 1.98 10.11; Ba 0.00 0.00 12.09; O 1.98 1.98 12.16; Ti 1.98 1.98 14.04; O 1.98 0.00 14.13; O 0.00 1.98 14.13; Ba 0.00 0.00 16.11; O 1.98 1.98 16.18; Ti 1.98 1.98 18.07; O 1.98 0.00 18.16; O 0.00 1.98 18.16; Ba 0.00 0.00 20.13; O 1.98 1.98 20.20; Ti 1.98 1.98 22.09; O 1.98 0.00 22.18; O 0.00 1.98 22.18; Ba 0.00 0.00 24.15; O 1.98 1.98 24.23; Ti 1.98 1.98 26.12; O 1.98 0.00 26.20; O 0.00 1.98 26.20; Ba 0.00 0.00 28.16; O 1.98 1.98 28.24; Ti 1.98 1.98 30.16; O 1.98 0.00 30.27; O 0.00 1.98 30.27; Ca 0.00 0.00 31.95; O 1.98 1.98 32.07; Ru 1.98 1.98 33.97; O 0.00 1.98 33.97; O 1.98 0.00 33.97; Sr 0.00 0.00 35.89; O 1.98 1.98 35.94; Ru 1.98 1.98 37.85; O 0.00 1.98 37.85; O 1.98 0.00 37.85"}}, "notes_on_the_results": {"doubts": ["With the film polarised upwards, spin moves r²SCAN+rVV10's barriers by up to 0.172 eV (7.7% of its gap), and the voltage across the film from -0.750 to -0.775 V (by 3%).", "With the film polarised upwards, in PBEsol, LDA and RPBE a band edge at a face is within 0.3 eV of the Fermi level or past it, which may pin those methods there.", "With the film polarised downwards, spin moves r²SCAN+rVV10's barriers by up to 0.145 eV (6.5% of its gap), and the voltage across the film from 0.764 to 0.706 V (by 8%).", "With the film polarised downwards, in r²SCAN+rVV10 a band edge at a face is within 0.3 eV of the Fermi level or past it, so carriers may spill into the film and screen it more than they would with the true gap.", "In the capacitor that it's compared with, in PBEsol, LDA and RPBE a band edge at a face is within 0.3 eV of the Fermi level or past it, which may pin those methods there."]}, "run_times": ["r²SCAN+rVV10 relaxation of the film's bulk crystal in VASP (5 atoms): 494 s on 32 vCPUs (AMD EPYC).", "r²SCAN+rVV10, PBEsol, LDA, RPBE, TASK band edges of the film's bulk crystal in VASP (5 atoms): 51 s on 32 vCPUs (AMD EPYC).", "HSE06 band edges of the film's bulk crystal in VASP (5 atoms): 881 s on 32 vCPUs (AMD EPYC).", "r²SCAN+rVV10 Berry phases and PBEsol optical permittivity of the film's bulk crystal in VASP (5 atoms): 1,003 s on 32 vCPUs (AMD EPYC).", "r²SCAN+rVV10 relaxation of an electrode's bulk crystal in VASP (5 atoms): 482 s on 16 vCPUs (AMD EPYC).", "search for an interface's structure with the learned potential PET-MAD, 4 runs (35 atoms): 36 to 60 s each on 8 vCPUs (AMD EPYC).", "first relaxation of a capacitor with the learned potential PET-MAD, 3 runs (60 atoms): 13 to 17 s each on 8 vCPUs (AMD EPYC, Intel Xeon).", "r²SCAN+rVV10 relaxation of a capacitor in VASP, with steps from PET-MAD, 3 runs (60 atoms): 1,634 to 2,366 s each on 32 vCPUs (AMD EPYC, Intel Xeon).", "r²SCAN+rVV10 single point of a capacitor in VASP, with Bader charges by critic2, 3 runs (60 atoms): 372 to 463 s each on 32 vCPUs (AMD EPYC, Intel Xeon).", "PBEsol, LDA, RPBE single points of a capacitor in VASP, 3 runs (60 atoms): 368 to 468 s each on 32 vCPUs (AMD EPYC, Intel Xeon).", "PBEsol single point of a capacitor in VASP, 3 runs (60 atoms): 245 to 406 s each on 32 vCPUs (AMD EPYC, Intel Xeon).", "r²SCAN+rVV10 single point of a capacitor with spin in VASP, 3 runs (60 atoms): 785 to 1,274 s each on 32 vCPUs (AMD EPYC, Intel Xeon).", "TASK single point of a capacitor in VASP, 3 runs (60 atoms): 281 to 483 s each on 32 vCPUs (AMD EPYC).", "r²SCAN+rVV10 band edges and Berry phase of a crystal that repeats the film's middle in VASP, 3 runs (5 atoms): 101 to 113 s each on 32 vCPUs (AMD EPYC)."]}